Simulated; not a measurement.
{"formula": "ZnWO4", "space_group": "P2_1/c", "property": "band gap under pressure", "method": {"name": "r²SCAN, from cells of slightly less and more volume with the shape and atoms relaxed, at 0 K", "program": "dft", "known_error": "In our tests of r²SCAN on nine mostly stiff crystals without moments, the gap's dE/d ln V was on average 1.0 eV from the measured one and its dE/dP 7 meV per GPa, though a soft crystal's error per GPa can be many times that."}, "notes": ["The slopes leave out spin–orbit coupling, which can change them."], "caution": "The crystal's structure or ground state is in some doubt; see the notes after the results.", "values": {"gap_slope_with_pressure_meV_per_GPa": -24.0, "gap_slope_with_log_volume_eV": 4.37, "least_direct_gap_slope_with_log_volume_eV": 4.37, "hydrostatic_bulk_modulus_GPa": 182}, "measured": ["Measured on ZnWO4 (wolframite, P2/c): bulk modulus 145 GPa.", "Measured on ZnWO4 (wolframite, P2/c): bulk modulus 145 GPa (powder, high-pressure x-ray diffraction)."], "structure": {"cell": {"a": 5.543, "b": 4.673, "c": 5.565, "beta": 112.39}, "sites": [["Zn", "2a", 0, 0, 0], ["W", "2d", 0.5, 0, 0.5], ["O", "4e", 0.1815, 0.1894, 0.3835], ["O", "4e", 0.3667, 0.7208, 0.6833]], "relaxed_in": "r²SCAN", "starting_structure": "a calculated one from the Alexandria database"}, "ground_state": {"method": "r²SCAN", "program": "dft", "energy_above_hull_meV_per_atom": 105, "band_gap_eV": 1.09, "band_gap_with_spin_orbit_eV": 1.08, "magnetic_order": "none"}, "notes_on_the_results": {"notes": ["With 2% less and more volume (steps of 0.02 in ln V), and the shape and atoms relaxed, the pressure changes by +3.80 and −3.47 GPa, which is a bulk modulus of 182 GPa. Each 1% of volume changes a by 0.39%, b by 0.44% and c by 0.19%, and the angles too.", "The r²SCAN gap changes by −91 meV when squeezed and by +84 meV when stretched, so dE/d ln V is 4.37 eV and dE/dP is −24.0 meV per GPa.", "The gap stays direct, so the least direct gap has nearly the same slope.", "The remaining notes are on the crystal's structure and ground state.", "The crystal lies 105 meV per atom above another structure of this formula, a measured one (COD 1520641) in space group P2/c.", "At its size, the gap in r²SCAN is typically 20 to 40% too narrow, by our tests, and can be under half the real one."]}, "run_times": {"this_property": ["r²SCAN relaxation in a fixed cell, 9 runs (12 atoms, 256 k-points): from 7 s (3 steps) to 18 s (5 steps) on 16 vCPUs (AMD EPYC), summing to 1.8 min.", "r²SCAN single point with band energies, 3 runs (12 atoms, bands at 84 k-points): from 14 s to 15 s (both of those: 64 k-points) on 4 vCPUs (AMD EPYC), summing to 44 s.", "Together these used 32 vCPU-minutes."]}}